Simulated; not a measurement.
{"formula": "MnRh2Ir5", "space_group": "I4/mmm", "property": "magnetic ground state among collinear orders", "method": {"name": "r²SCAN", "program": "dft", "known_error": "On metals of V to Ni other than oxides and halides in our tests, it told rightly whether a magnet has a net moment or is an antiferromagnet in 82 of 96, made strong magnets' net moments 14% too large on average, and gave moments to 13 of 22 that have no magnetic order. Its competing phases and elements may have used any of our builds. Put on one zero, their energies agreed within 0.13 meV per atom in nine of ten, but about one magnetic run in fifty ended in another state."}, "notes": ["The moments are spins alone, and a site's is that within a sphere whose radius is about 0.4 of its atom's shortest bond.", "A label such as Ir1 counts that element's sites, in the structure's order.", "The values with spin–orbit coupling rest on a further run, with no atom moved and the spins started along c. All the others leave it out.", "The polarisation is averaged over about 0.1 eV.", "Moments that are too large can reverse the polarisation's sign, as they do in iron.", "In our tests r²SCAN made most magnetic metals' net moments too large, a few by over half. A weak moment can be several times too large, and even a large one may not be real."], "caution": "Some of these results are doubtful; see the notes after them.", "structure": {"cell": {"a": 3.814, "c": 15.328}, "sites": [["Mn", "2a", 0, 0, 0], ["Rh", "4e", 0, 0, 0.2495], ["Ir", "2b", 0, 0, 0.5], ["Ir", "8g", 0, 0.5, 0.1245]], "relaxed_in": "r²SCAN", "starting_structure": "a calculated one from the Alexandria database"}, "values": {"magnetic_order": "ferromagnetic", "kind_of_order_is_decided_in_this_method": true, "net_moment_μB_per_formula_unit": 1.97, "magnetisation_T": 0.21, "site_moments_μB": {"Mn": 3.38, "Rh": -0.32, "Ir1": -0.15, "Ir2": -0.15}, "spin_polarisation_at_fermi_level_percent": 14, "with_spin_orbit": {"sizes_of_spin_moments_μB": {"Mn": 3.38, "Rh": 0.27, "Ir": 0.14}, "net_spin_moment_μB_per_formula_unit": 2.13}, "without_it_on_the_same_k_points": {"sizes_of_spin_moments_μB": {"Mn": 3.37, "Rh": 0.29, "Ir": 0.15}, "net_spin_moment_μB_per_formula_unit": 2.05}, "list_of_orders": [{"order": "parallel spins", "energy_meV_per_magnetic_atom": 0}, {"order": "spins opposed in none of the Mn–Mn pairs at 3.81 Å and half at 8.12 Å", "energy_meV_per_magnetic_atom": 24}, {"order": "spins opposed in half of the Mn–Mn pairs at 3.81 Å and half at 8.12 Å", "energy_meV_per_magnetic_atom": 68}, {"order": "spins opposed in none of the Mn–Mn pairs at 3.81 Å and all at 8.12 Å", "energy_meV_per_magnetic_atom": 77}, {"order": "spins opposed in all of the Mn–Mn pairs at 3.81 Å and half at 8.12 Å", "energy_meV_per_magnetic_atom": 86}]}, "ground_state": {"method": "r²SCAN", "program": "dft", "energy_above_hull_meV_per_atom": 18}, "notes_on_the_results": {"notes": ["By their coarse meshes of k-points, the list's energies can be several meV off.", "The opposed moments on Rh are too small to count in the order's name, and over 0.5 μB they would make it ferrimagnetic.", "This is the lowest state found from six collinear starts. The list's distances and energies, per Mn, are from rougher runs with fewer k-points, on the structure relaxed from parallel spins. With the two compared states relaxed and with the full k-points, the best other state lies 21 meV per Mn higher. The best other state turns over less often than the simplest orders do, as with two layers up and two down, or unevenly, as with one spin in four. Against parallel spins, the lowest of the simplest lies at +73 meV per Mn with the full k-points."]}}